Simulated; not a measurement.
{"formula": "ZrN", "space_group": "Fm-3m", "property": "core-level shift in X-ray photoemission", "of": {"line": "N 1s", "reference": "TiN, in space group 225"}, "method": {"name": "r²SCAN without spin–orbit coupling, with a core electron lifted to the Fermi level on one atom in a supercell of 32 atoms, and the valence electrons relaxed (ΔSCF). Our own script subtracts the reference crystal's result", "program": "VASP 6.6.1", "known_error": "In our tests on 43 lines of metals it missed the measured shifts by 0.3 eV on average, and Pd's and Pt's in intermetallics were about 0.6 too high."}, "notes": ["A positive shift is a higher binding energy than the reference's. The initial-state part is from the level's depth in the ground state, and the screening part is positive where the hole is screened less well than in the reference. Satellites, vibrations and surfaces are left out.", "The level's depth is from the crystal's own cell, and the screening part from two runs of the supercell with the same settings, with the hole and without. There the hole's atom is a species of its own, and the others may have softer PAW files.", "The reference was calculated at its measured structure.", "The remaining notes are on the crystal's structure and ground state.", "A real form can lie above another if it is made at high pressure or temperature. DFT can also misrank two forms, as r²SCAN puts rutile above anatase, and hcp Co above bcc."], "values": {"binding_energy_from_the_fermi_level_eV": 397.32, "binding_energy_shift_eV": 0.15, "initial_state_part_eV": 0.16, "screening_part_eV": -0.01, "counted_from": "the Fermi level", "reference_counted_from": "the Fermi level"}, "structure": {"cell": {"a": 4.586}, "sites": [["Zr", "4a", 0, 0, 0], ["N", "4b", 0.5, 0.5, 0.5]], "relaxed_in": "r²SCAN", "starting_structure": "a measured one from the Crystallography Open Database"}, "ground_state": {"method": "r²SCAN", "program": "our DFT code", "energy_above_hull_meV_per_atom": 16, "magnetic_order": "none"}, "notes_on_the_results": {"notes": ["The remaining notes are on the crystal's structure and ground state.", "The crystal lies 16 meV per atom above another structure of this formula, one from our own calculations in space group P6_3/mmc."]}, "run_times": {"this_property": ["VASP, r²SCAN ground state with its core levels, 2 runs (2 atoms): 16 s (20×20×20 k-mesh) and 46 s (22×22×22 k-mesh) on 16 vCPUs (AMD EPYC).", "VASP, r²SCAN ΔSCF core-level binding energy from a ground state and a core-hole run, 2 runs (4×4×4 k-mesh): 3.5 min (32 atoms) and 6.1 min (54 atoms) on 16 vCPUs (AMD EPYC).", "Together these used 2.8 vCPU-hours.", "Its runs, timed or not, include those on its reference."]}}